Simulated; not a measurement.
{"formula": "Ba2Sr2Y2Cu6O13", "space_group": "Fmm2", "property": "band gap and magnetic moments under pressure", "method": {"name": "r²SCAN, from cells of slightly less and more volume with the shape and atoms relaxed, at 0 K", "program": "dft", "known_error": "In our tests of r²SCAN on nine mostly stiff crystals without moments, the gap's dE/d ln V was on average 1.0 eV from the measured one and its dE/dP 7 meV per GPa, though a soft crystal's error per GPa can be many times that, and those tests say nothing of a magnet's slopes."}, "notes": ["The remaining notes are on the crystal's structure and ground state.", "r²SCAN binds monovalent Cu in oxides too weakly against divalent Cu and the metal, by about 0.1 eV for each Cu atom in our test against measurement. So it makes Cu₂O unstable against CuO and Cu, though the real one is stable.", "r²SCAN can choose the wrong magnetic order, or give one to a crystal that really has none."], "caution": "Some of these results are doubtful; see the notes after them.", "structure": {"cell": {"a": 7.591, "b": 7.736, "c": 23.2}, "sites": [["Ba", "8d", 0.2429, 0, 0], ["Sr", "8d", 0.2438, 0, 0.193], ["Y", "8d", 0.2498, 0, 0.8425], ["Cu", "8c", 0, 0.2418, 0.0984], ["Cu", "8c", 0, 0.2483, 0.7717], ["Cu", "8c", 0, 0.249, 0.4116], ["O", "4a", 0, 0, 0.1063], ["O", "4a", 0, 0, 0.2771], ["O", "4a", 0, 0, 0.4032], ["O", "4a", 0, 0, 0.7827], ["O", "4a", 0, 0, 0.9062], ["O", "8b", 0.25, 0.25, 0.2803], ["O", "8b", 0.25, 0.25, 0.404], ["O", "8c", 0, 0.2181, 0.6747], ["O", "8c", 0, 0.2326, 0.5209]], "relaxed_in": "r²SCAN", "starting_structure": "a calculated one from the Materials Project"}, "values": {"gap_slope_with_pressure_meV_per_GPa": null, "gap_slope_with_log_volume_eV": null, "least_direct_gap_slope_with_log_volume_eV": null, "log_moment_slope_with_log_volume": 1.8, "hydrostatic_bulk_modulus_GPa": 108}, "ground_state": {"method": "r²SCAN", "program": "dft", "energy_above_hull_meV_per_atom": 27, "band_gap_eV": 0.35, "magnetic_order": "antiferromagnetic"}, "notes_on_the_results": {"notes": ["With 1% less and more volume (steps of 0.01 in ln V), and the shape and atoms relaxed, in the same magnetic order, the pressure changes by +1.10 and −1.05 GPa, which is a bulk modulus of 108 GPa. Each 1% of volume changes a by 0.19%, b by 0.24% and c by 0.57%.", "The r²SCAN gap changes by −16 meV when squeezed and by −9 meV when stretched. Those make no single slope, as the bottom of the conduction bands moves to another k-point when squeezed. The squeezed side alone gives a dE/d ln V of 1.63 eV and the stretched side −0.91, and neither counts as a result.", "The least direct gap is given no slope, since the cell folds the bands of a smaller one.", "The integral of the spin density's size, which is 0.13 μB per atom, changes by −1.81% when squeezed and by +1.78% when stretched, so d ln m/d ln V is 1.80.", "The remaining notes are on the crystal's structure and ground state.", "Without a U, the gap in r²SCAN of a compound with moments on an open d shell can be several times too narrow."]}, "run_times": {"this_property": ["r²SCAN relaxation in a fixed cell, 6 runs (25 atoms, 135 k-points, spin-polarised): from 46 s (1 step) to 2.4 min (5 steps) on 16 vCPUs (AMD EPYC), summing to 10 min.", "r²SCAN single point with band energies, 3 runs (25 atoms, 135 k-points, spin-polarised): from 41 s (bands at 36 k-points) to 95 s (bands at 35 k-points) on 16 vCPUs, summing to 3.1 min.", "Together these used 3.6 vCPU-hours."]}}